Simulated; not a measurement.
{"formula": "Ce8C8Cl5", "space_group": "P2_1/c", "property": "a calculation that gave no result", "of": {"calculation": "relaxation and ground state"}, "method": {"name": "r²SCAN", "program": "dft"}, "structure": {"cell": {"a": 7.589, "b": 16.548, "c": 6.654, "beta": 104.54}, "sites": [["Ce", "4e", 0.2064, 0.1732, 0.8969], ["Ce", "4e", 0.2805, 0.0512, 0.3879], ["Ce", "4e", 0.3497, 0.5676, 0.38], ["Ce", "4e", 0.4238, 0.6938, 0.8708], ["C", "4e", 0.3449, 0.2163, 0.284], ["C", "4e", 0.3975, 0.0858, 0.7788], ["C", "4e", 0.4619, 0.1599, 0.2333], ["C", "4e", 0.4703, 0.5385, 0.7766], ["Cl", "2a", 0, 0, 0], ["Cl", "4e", 0.0847, 0.5974, 0.9792], ["Cl", "4e", 0.1426, 0.7029, 0.4753]], "relaxed_in": null, "starting_structure": "a calculated one from the Materials Project"}, "notes_on_the_results": {"notes": ["It was stopped before it finished."]}, "run_times": {"relaxation_and_ground_state": ["The learned potential PET-MAD, first guess at the structure, which DFT may not use (42 atoms): 24 s on 4 vCPUs (AMD EPYC).", "r²SCAN single point, 45 runs: from 22 s (42 atoms, 60 k-points, light settings) to 12 min (42 atoms, 60 k-points, spin-polarised, light settings) on 16 vCPUs, summing to 3.1 h.", "r²SCAN relaxation, with its SCF unconverged, 2 runs (42 atoms, spin-polarised): 14 min (60 k-points) and 28 min (112 k-points) on 16 vCPUs (AMD EPYC).", "r²SCAN relaxation, 2 runs (42 atoms, spin-polarised): 1.7 h (60 k-points, 8 steps) and 2.2 h (112 k-points, 6 steps) on 32 vCPUs.", "r²SCAN single point, with its SCF unconverged, 18 runs (spin-polarised, light settings): from 12 min to 3.0 h (both of those: 42 atoms, 60 k-points) on 16 vCPUs (AMD EPYC), summing to 14 h.", "r²SCAN single point, 6 runs (spin-polarised, light settings): from 9.3 min to 2.2 h (both of those: 42 atoms, 60 k-points) on 16 vCPUs (AMD EPYC), summing to 3.8 h.", "r²SCAN single point, 19 runs (spin-polarised, light settings): from 12 min (42 atoms, 60 k-points) to 2.0 h (84 atoms, 36 k-points) on 32 vCPUs, summing to 15 h.", "Together these used 945 vCPU-hours."]}}